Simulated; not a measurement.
{"formula": "BaSrPuN3", "space_group": "C2/c", "property": "refractive index and optical absorption", "method": {"name": "r²SCAN by independent particles, moved to HSE06's gap, without excitons, local fields, phonons or spin–orbit coupling", "program": "dft", "known_error": "We have no test on magnets, and in our tests on 54 other crystals with direct gaps over 1.2 eV, it missed the refractive index measured below the gap by 3% on average."}, "notes": ["Spin–orbit coupling, which is left out, splits a partly filled f shell, and may change the gap and this spectrum markedly.", "The onsets share the error of HSE06's gap. We have no test on such magnets, and in our tests on four magnetic dioxides of actinides HSE06 missed the measured gap by 0.3 eV on average.", "Coordinates of k are in the reciprocal axes of the conventional cell.", "The remaining notes are on the crystal's structure and ground state.", "A partly filled 5f shell has several states in r²SCAN, and a calculation can end in one that is up to 0.1 eV per atom above the lowest, with another gap and another ranking of the magnetic orders.", "r²SCAN puts the filled 5f levels of plutonium too high and the empty ones too low, so the real gap may be much wider than r²SCAN's.", "r²SCAN can choose the wrong magnetic order, or give one to a crystal that really has none."], "caution": "Some of these results are doubtful; see the notes after them.", "values": {"refractive_index_at_long_wavelengths": 2.82, "electronic_permittivity": 7.95, "refractive_index_at_589_nm": 2.63, "refractive_index_at_589_nm_by_polarisation": {"nearly perpendicular to the ab plane": 2.54, "at 8° from a": 2.63, "along b": 2.77}, "birefringence_at_long_wavelengths": 0.671, "birefringence_at_589_nm": 0.23, "abbe_number": null, "onset_of_direct_absorption_at_1_per_μm_eV": 1.24, "onset_above_band_gap_eV": 0.1, "onset_of_direct_absorption_at_10_per_μm_eV": 1.53, "direct_absorption_at_589_nm_per_μm": 16, "efficiency_of_an_ideal_solar_cell_0.5_μm_thick_by_direct_absorption_percent": 29.4}, "structure": {"cell": {"a": 6.161, "b": 12.805, "c": 6.069, "beta": 99.38}, "sites": [["Ba", "4e", 0, 0.2438, 0.25], ["Sr", "4e", 0, 0.5761, 0.25], ["Pu", "4e", 0, 0.9377, 0.25], ["N", "4e", 0, 0.7717, 0.25], ["N", "8f", 0.2097, 0.0446, 0.5068]], "relaxed_in": "r²SCAN", "starting_structure": "a calculated one from the Alexandria database"}, "ground_state": {"method": "r²SCAN", "program": "dft", "energy_above_hull_meV_per_atom": 70, "magnetic_order": "ferromagnetic"}, "notes_on_the_results": {"notes": ["Every transition is moved up by 0.73 eV, which makes the least direct gap 1.23 eV, as in HSE06. The band gap in HSE06 is 1.14 eV, and without phonons nothing is absorbed between the two.", "The transition across r²SCAN's least direct gap, at a point near k = (0.17, 1, −0.08), is weak: its Kane energy 2|p|²/m is 0.03 eV, as a mean over polarisations. The first transition at that point whose mean Kane energy is 1 eV or more lies 2.70 eV higher.", "The polarisations' onsets lie close together: their spread, from where one reaches 1 per μm to where all do, is 0.02 eV.", "Up to 8 eV, the mean ε₂, smoothed by 0.1 eV, has peaks of 5.3 at 1.6 eV and 6.2 at 6.1 eV.", "Light of 589 nm lies above the direct gap, so the index there is the real part of a complex one, which we haven't tested and which can change fast with the wavelength. The mean index doesn't rise from 656 nm to 486, where it is 2.82 and 2.63, so it has no Abbe number.", "Sunlight (AM1.5G) offers 42.9 mA/cm² above the band gap of 1.14 eV, of which a film 500 nm thick on a mirror, with no reflection at its front, absorbs 37.8 by direct transitions. With only the radiative loss of a perfect absorber with that gap, a film's efficiency would be 29.4%. That is as uncertain as the absorption near the edge.", "The shift exceeds the gap that it corrects, so the strength of the absorption near the edge is uncertain. Where that absorption is strong, the index is uncertain too, even at long wavelengths. In a magnet one shift for all transitions is crude, and those within an ion's own shell, which colour many such crystals, are missing. With Pu, spin–orbit coupling could lower the edge by anything from almost nothing to about 1.2 eV, and no value from this spectrum is corrected for that. If p, d or f levels of Pu form a band edge, spin–orbit coupling mixes them, which can brighten a weak or forbidden transition, though not one that parity forbids. r²SCAN misplaces the f levels of Pu, so the transitions from or to them are unreliable.", "The remaining notes are on the crystal's structure and ground state.", "The ground state's moments on plutonium are the spins alone, without the orbital moments that spin–orbit coupling brings. The real moments on plutonium, and their order, may be quite different, or they may vanish."]}, "run_times": {"this_property": ["HSE06 single point with band energies (12 atoms, 32 k-points, bands at 6 k-points, spin-polarised): 11 min on 16 vCPUs (Intel Xeon).", "PBEsol+U single point, 6 runs (12 atoms, 12 k-points, spin-polarised): 7 to 17 s each on 4 vCPUs (AMD EPYC), summing to 72 s.", "PBEsol+U search for the lowest filling of the orbitals (12 atoms, 12 k-points, spin-polarised, light settings): 13 s on 4 vCPUs (AMD EPYC).", "HSE06 single point (12 atoms, 32 k-points, spin-polarised): 2.9 min on 16 vCPUs (Intel Xeon).", "r²SCAN single point with independent-particle optics, 2 runs (12 atoms, 192 k-points, spin-polarised): 74 s (1 k-point for the optics, 62 empty bands) and 7.1 min (90 empty bands, k·p interpolation between the k-points) on 16 vCPUs (Intel Xeon).", "Together these used 5.9 vCPU-hours."]}}